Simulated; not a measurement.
{"formula": "GeP", "space_group": "P-3m1", "property": "optical response and colour of a metal", "method": {"name": "r²SCAN+rVV10", "program": "dft", "known_error": "In our tests on 21 metals, its reflectance near 633 nm missed the measured one by 4 percentage points in the median, but by 19 to 28 in copper, TiN and AuAl₂, and in an earlier test by 38 in VN."}, "notes": ["The spectrum is that of independent particles, without local fields or spin–orbit coupling. The free electrons' damping isn't calculated, but taken as 0.1 eV. The transitions between bands are smeared by 0.1 eV, and their lifetimes, which would smooth peaks and dips, are left out.", "A reflectance is a flat surface's at normal incidence, and the colour is that of its mirror reflection in daylight. They and ε are means over polarisations. The film is free-standing and has that mean ε, and the sunlight is AM1.5G. The sphere is far smaller than the wavelength, and a value for a range is a mean over photon energy.", "Local fields would change ε most for light polarised perpendicular to its layers."], "caution": "Some of these results are doubtful; see the notes after them.", "structure": {"cell": {"a": 3.635, "c": 7.636}, "sites": [["Ge", "2c", 0, 0, 0.1602], ["P", "2d", "1/3", "2/3", 0.2962]], "relaxed_in": "r²SCAN+rVV10", "starting_structure": "a calculated one from the Alexandria database"}, "values": {"unscreened_plasma_energy_of_free_electrons_eV": null, "polarisation_of_plasmon_and_onset": "none, as they are those of the mean ε", "lowest_plasmon_eV": null, "interband_onset_eV": 1.73, "reflectance_percent": {"450 nm": 37, "550 nm": 37, "633 nm": 38, "650 nm": 38}, "permittivity_at_633_nm": {"ε1": 16, "ε2": 4.6}, "interband_ε2": {"0.5 eV": 0.0, "0.75 eV": 0.02, "1 eV": 0.05, "1.25 eV": 0.2, "1.5 eV": 0.37, "2 eV": 4.9, "3 eV": 6.4, "5 eV": 20}, "colour_CIELAB": {"L*": 67, "a*": 1, "b*": 0, "C*": 1}, "sunlight_absorbed_by_an_opaque_piece_percent": 65, "daylight_through_a_10_nm_film_percent": 45, "width_of_hyperbolic_range_eV": 0.0, "absorption_of_a_small_sphere_in_water_um2_per_um3": {"400 to 700 nm": 4.0, "700 to 1350 nm": 0.16}, "mean_interband_ε2_from_800_to_2500_nm": 0.12}, "ground_state": {"method": "r²SCAN+rVV10", "program": "dft", "energy_above_hull_meV_per_atom": 22, "magnetic_order": "none"}, "notes_on_the_results": {"notes": ["In this method it is a semimetal, whose few free carriers depend on how the Fermi level is smeared. Their plasma energy comes out about 0.4 eV (0.3 across c and 0.5 along c), which is too rough to count as a value, and the plasmon gets none either.", "Up to 8 eV, the mean ε₂ of the transitions between bands has a local peak of 25 at 4.2 eV. It first reaches 1 at 1.73 eV.", "At 633 nm, depending on the polarisation, it reflects 36% across c and 41% along c, a contrast of 5 points.", "The absorption of a small sphere of it in water has no strong, clear peak between 0.5 and 5 eV, but rises to 26 μm² per μm³ by 5 eV. The sphere's plasmon needs ε₁ near −3.5 and a small ε₂.", "From 4.73 eV to 6.01 eV, ε₁ is negative for one polarisation and positive for another. But to count as hyperbolic it has to be larger in size than ε₂ in both, and no such range is 0.05 eV wide. Within that stretch it comes nearest at 5.72 eV, where ε is −8.1 + 11i across c and 3.0 + 11i along c.", "The remaining notes are on the crystal's structure and ground state.", "The crystal lies 22 meV per atom above another structure of this formula, a measured one (COD 1562070) in space group C2/m.", "The ground state's bands, in r²SCAN+rVV10, touch or overlap only slightly, and that functional can close a real gap."]}, "run_times": {"this_property": ["r²SCAN+rVV10 single point with independent-particle optics (4 atoms, 450 k-points, 45 bands, k·p interpolation between the k-points): 24 s on 4 vCPUs (Intel Xeon)."]}}